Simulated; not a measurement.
{"formula": "KBBr3", "space_group": "P2_1/c", "property": "spin–orbit splittings at the band edges", "method": {"name": "r²SCAN with spin–orbit coupling", "program": "dft", "known_error": "In our tests on 11 semiconductors with no atom heavier than tellurium, r²SCAN's split-off energies were typically 5% under the measured ones (in Carrier and Wei, arXiv:cond-mat/0403409), while its gaps are usually too narrow, and its spin splittings have had only one test against measurement (Sakano et al., arXiv:1205.3005)."}, "notes": ["The bands, and so the gap, were made self-consistent with spin–orbit coupling, with no atom moved.", "The crystal has an inversion, which with time reversal keeps every level twofold, so no band's spins are split.", "Coordinates of k are in the reciprocal axes of the conventional cell.", "The remaining notes are on the crystal's structure and ground state.", "The gap of a halide in r²SCAN+rVV10 is typically 25 to 35% too narrow, by our tests."], "structure": {"cell": {"a": 6.97, "b": 7.538, "c": 12.428, "beta": 123.22}, "sites": [["K", "4e", 0.2165, 0.0796, 0.2521], ["B", "4e", 0.0756, 0.5898, 0.0448], ["Br", "4e", 0.1407, 0.213, 0.9662], ["Br", "4e", 0.2694, 0.7, 0.9827], ["Br", "4e", 0.295, 0.5268, 0.2366]], "relaxed_in": "r²SCAN+rVV10", "starting_structure": "a calculated one from the Alexandria database"}, "values": {"r²SCAN_gap_without_the_coupling_eV": 4.83, "r²SCAN_gap_with_the_coupling_eV": 4.79, "valence_top_at": "zone-boundary point k = (0, 0.5, 0)", "conduction_bottom_at": "zone-boundary point k = (0.5, 0, 0)", "valence_spin_splitting_meV": 0, "valence_spin_splitting_coefficient_α_eV_Å": 0, "conduction_spin_splitting_meV": 0, "conduction_spin_splitting_coefficient_α_eV_Å": 0}, "ground_state": {"method": "r²SCAN+rVV10", "program": "dft", "energy_above_hull_meV_per_atom": 20, "magnetic_order": "none"}, "notes_on_the_results": {"notes": ["Without the coupling, neither edge is a threefold level that lies clear of the other bands, so no split-off energy is given."]}, "run_times": {"this_property": ["r²SCAN single point (20 atoms, 24 k-points): 10 s on 4 vCPUs (AMD EPYC).", "r²SCAN single point (20 atoms, 72 k-points): 8 s on 16 vCPUs (AMD EPYC).", "r²SCAN single point with band energies, 2 runs (20 atoms, 24 k-points): 11 s (bands at 54 k-points) and 19 s (bands at 65 k-points) on 16 vCPUs (AMD EPYC).", "r²SCAN+SOC single point with band energies (20 atoms, 24 k-points, with a search for the band edges over many further k-points): 17 s on 16 vCPUs (AMD EPYC).", "Together these used 15 vCPU-minutes."]}}